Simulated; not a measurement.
{"formula": "Ru2MnGa", "space_group": "Fm-3m", "property": "magnetocrystalline anisotropy and orbital moments", "method": {"name": "r²SCAN with spin–orbit coupling, in the projected form, by second variation, summed by tetrahedra", "program": "dft", "known_error": "On 20 ferromagnetic metals in our tests, given their measured structures and orders, it had the measured easy direction for 16 and the anisotropy constant within a factor of two for 10, but another order can reverse its sign. r²SCAN has no unique form for spins that can tilt. On 60 random magnets with small cells, in the DFT code but with smearing, older PAW data and coarser k-meshes, the spin–orbit part in its multicollinear form, which we trust less, differed from the projected form's by a median of 21%, and had the other sign for 6. In the projected form, second variation came within 10% of self-consistent runs for 56 of the 58 of those that had both."}, "notes": ["In the calculated order, spins are opposed in half of the Mn–Mn pairs at 4.21 Å and in all at 5.96 Å. The real crystal's pattern can be another.", "The anisotropy is for 0 K, and includes the dipolar energy. We haven't tested the orbital moments against measurements.", "The remaining notes are on the crystal's structure and ground state.", "r²SCAN can give a metal moments that are too large, or that the real one lacks, and can choose the wrong order."], "values": {"anisotropy_constant_MJ_per_m3": -0.15, "anisotropy_energy_meV_per_magnetic_atom": -0.05, "easy_plane_at_right_angles_to": "[1 1 −1]", "direction_is_clear_of_the_k_point_error": true, "orbital_moments_μB": {"spins along [1 1 −1]": {"Ru": 0.019, "Mn": 0.027}, "spins along [1 −1 0]": {"Ru": 0.007, "Mn": 0.03}}}, "structure": {"cell": {"a": 5.96}, "sites": [["Ru", "8c", 0.25, 0.25, 0.25], ["Mn", "4a", 0, 0, 0], ["Ga", "4b", 0.5, 0.5, 0.5]], "relaxed_in": "r²SCAN", "starting_structure": "a calculated one from the Materials Cloud three-dimensional crystals database, as copied in the data set Massive Atomic Diversity"}, "ground_state": {"method": "r²SCAN", "program": "dft", "energy_above_hull_meV_per_atom": 0, "magnetic_order": "antiferromagnetic"}, "notes_on_the_results": {"notes": ["Spin–orbit coupling is added to the collinear state by second variation. In r²SCAN the spin moments within atomic spheres are Ru ±0.06, Mn ±3.02 μB.", "The spins lie in the plane at right angles to [1 1 −1]. Along [1 1 −1] they cost 0.050 meV per magnetic atom more, so K = −0.150 MJ/m³, to within about 0.009 from the k-points and how they are summed. The order has less symmetry than the crystal, and this is for the domain whose spins are reversed by the shortest step along [110] and kept by that along [011].", "In meV per magnetic atom, the energy along [1 −1 0] less that along [1 1 −1] is made of −0.014 from spin–orbit coupling in second variation with smearing, +0.006 from removing the smearing and −0.042 from the dipolar fields between the atoms (without a sample's shape). Half the change in each element's spin–orbit energy is Ru −0.022, Mn +0.010, Ga +0.004. That splits what two elements cause together equally between them, and would add up to the first part if second order were exact. Here the shares add up to −0.008, which is far from it, so they are at best a rough guide to which element causes the anisotropy.", "Orbital moments are means over a site's atoms, projected on orthogonalised (Löwdin) atomic orbitals, in second variation, and positive where parallel to the atom's spin.", "The dipolar part is summed over the spin density of the run without spin–orbit coupling. It leaves out each atom's field on itself, taking an atom to be all the points that lie nearest to it.", "In its projected form, r²SCAN sees the spin density only along the direction that is being tested, so a tilt of the spins away from that direction has no exchange field.", "The finest k-mesh has 3,136 points. The directions' energies are summed on it by tetrahedra, which have no smearing but converge more slowly with the k-mesh. The density, the spin and orbital moments and the elements' shares have a Gaussian smearing of 0.1 eV. The PAW data and the cutoff, of 528 eV, are the defaults of the DFT code."]}, "run_times": {"this_property": ["r²SCAN single point (8 atoms, 392 k-points, spin-polarised): 11 s on 4 vCPUs (Intel Xeon).", "NumPy and SciPy, dipolar sum over the spin density: 3 s on 4 vCPUs (Intel Xeon).", "r²SCAN single point with force-theorem magnetic anisotropy, continued from the converged state, 2 runs (8 atoms, 392 k-points, spin-polarised): 51 s and 1.8 min (3,136-point k-mesh for the non-self-consistent bands) on 4 vCPUs (Intel Xeon).", "Together these used 12 vCPU-minutes."]}}